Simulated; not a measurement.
{"formula": "Pd6SnTeS", "space_group": "I4mm", "property": "electric field gradients and quadrupole couplings", "method": {"name": "r²SCAN", "program": "dft", "known_error": "In our tests on 74 crystals, 83 quadrupole couplings of various elements lay typically 10% from the measured ones, and within 25% four times in five, though small ones can be far off."}, "notes": ["The gradients are for atoms at rest. Vzz is the tensor's principal value of largest size. A coupling is the size of eQVzz/h, for the isotope's tabulated quadrupole moment Q (Stone, IAEA, INDC(NDS)-0833, 2021). A site's number counts its element's sites in the structure's order.", "Spin–orbit coupling is left out, which can move the gradients at and beside Sn and Te. In our tests it moved some heavy elements' by next to nothing, and Bi's in Bi₂Se₃ by over half."], "caution": "Some of these results are doubtful; see the notes after them.", "structure": {"cell": {"a": 4.01, "c": 19.744}, "sites": [["Pd", "2a", 0, 0, 0], ["Pd", "2a", 0, 0, 0.2852], ["Pd", "4b", 0, 0.5, 0.1002], ["Pd", "4b", 0, 0.5, 0.3984], ["Sn", "2a", 0, 0, 0.4975], ["Te", "2a", 0, 0, 0.8045], ["S", "2a", 0, 0, 0.167]], "relaxed_in": "r²SCAN", "starting_structure": "a calculated one, made by putting other elements into a structure from the Materials Project or the Crystallography Open Database and relaxing it with the learned potential PET-OMat"}, "values": {"sites": {"Pd1": {"Vzz_1e21_V_per_m2": null}, "Pd2": {"Vzz_1e21_V_per_m2": null}, "Pd3": {"Vzz_1e21_V_per_m2": null}, "Pd4": {"Vzz_1e21_V_per_m2": null}, "Sn": {"Vzz_1e21_V_per_m2": -3.0, "asymmetry": 0.0}, "Te": {"Vzz_1e21_V_per_m2": -7.37, "asymmetry": 0.0}, "S": {"Vzz_1e21_V_per_m2": 2.28, "asymmetry": 0.0, "Vzz_axis": "along c (towards a neighbouring Pd)", "isotope": "33S", "quadrupole_coupling_size_MHz": 3.83, "highest_NQR_line_MHz": 1.91}}}, "ground_state": {"method": "r²SCAN", "program": "dft", "energy_above_hull_meV_per_atom": 25, "magnetic_order": "none"}, "notes_on_the_results": {"notes": ["In 10²¹ V/m², Vzz comes out as −6.1 (asymmetry 0.00) at Pd1, −7.71 (asymmetry 0.00) at Pd2, +3.29 (asymmetry 0.77) at Pd3 and +5.05 (asymmetry 0.02) at Pd4. That isn't given as a value, since it's what is left of large parts that cancel, on which our codes have disagreed.", "By Löwdin's projections, S's p orbital along the axis of Vzz holds 1.48 electrons, and the two across it 1.52 each on average. These counts move charge from anions to cations, so they compare only between sites with like neighbours, and to about 0.03 electron. In our tests an imbalance of under 0.2 electron followed the gradient poorly.", "At Sn and Te, a coarser mesh of k-points may change the gradient by up to a quarter, or by 0.04 × 10²¹ V/m² where it is small."]}, "run_times": {"this_property": ["r²SCAN single point with electric field gradients (9 atoms, 2,700 k-points): 26 s on 16 vCPUs (AMD EPYC).", "r²SCAN single point with electric field gradients (9 atoms, 1,152 k-points): 45 s on 4 vCPUs (AMD EPYC).", "r²SCAN single point (9 atoms, 576 k-points): 43 s on 4 vCPUs (AMD EPYC).", "Together these used 13 vCPU-minutes."]}}